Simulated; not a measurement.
{"formula": "Ba3Ga2", "space_group": "C2/c", "property": "Bader charges", "method": {"name": "r²SCAN, with Bader's analysis of the density", "program": "our DFT code", "known_error": "In our tests on over 100 crystals, our DFT code's and VASP's mean charges of an element differed by 0.01 e in the median, and by about 0.3 e at most, in perchlorates, where our DFT code's match a calculation with all the electrons."}, "notes": ["A Bader charge is not an oxidation state: in a salt it's usually smaller, and in an alloy it also counts how the atoms share the space.", "Our own script averages the atoms' charges, and gives any maximum of the density on a bond between two like atoms of a non-metal or metalloid to those atoms.", "Electrons between the atoms, as in an electride, count as an atom's unless the density has a maximum there."], "caution": "The crystal's structure or ground state is in some doubt; see the notes after the results.", "values": {"mean_charges_e": {"Ba": 0.98, "Ga": -1.48}, "mean_basin_volumes_Å3": {"Ba": 33.7, "Ga": 41.8}}, "structure": {"cell": {"a": 8.995, "b": 9.195, "c": 9.419, "beta": 108.56}, "sites": [["Ba", "4e", 0, 0.1608, 0.25], ["Ba", "8f", 0.2049, 0.4616, 0.9618], ["Ga", "8f", 0.0918, 0.2094, 0.6725]], "relaxed_in": "r²SCAN", "starting_structure": "a calculated one, made by putting other elements into a structure from the Materials Project or the Crystallography Open Database and relaxing it with the learned potential PET-OMat"}, "ground_state": {"method": "r²SCAN", "program": "our DFT code", "energy_above_hull_meV_per_atom": 0, "magnetic_order": "none"}, "notes_on_the_results": {"notes": ["The remaining notes are on the crystal's structure and ground state.", "Learned potentials relaxed some other structures of this formula and put them higher, and DFT didn't calculate them, so one may still be lower."]}, "run_times": {"this_property": ["Our DFT code, r²SCAN single point with Bader charges (10 atoms, 300 k-points): 17 s on 16 vCPUs (AMD EPYC)."]}}